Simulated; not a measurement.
{"formula": "Ra2YbRuO6", "space_group": "Fm-3m", "property": "effective masses", "method": {"name": "r²SCAN without spin–orbit coupling or phonons, as the bare bands' conductivity masses, averaged over each edge's carriers at 300 K", "program": "The DFT code and BoltzTraP2 26.3.1"}, "notes": ["The distance to the next band is the least at one k-point, among the states within 0.1 eV of the edge.", "The masses are averaged over magnetic domains.", "Spin–orbit coupling on its heavy atoms can change the masses markedly.", "The moments are held in their order, which a real crystal may have lost at 300 K. Another order, even of nearly the same energy, can halve or double a heavy mass.", "The remaining notes are on the crystal's structure and ground state.", "Nearly all the compounds of Ra from which the hull is built are copies of like elements' compounds, so a missing competing phase is likelier than usual.", "r²SCAN binds trivalent Yb too weakly, by about 0.6 eV for each Yb atom beyond its usual error, and divalent YbCl₂ by 0.4, in our tests against measurement. It also puts Yb's filled 4f levels too high, which narrows the gap of a compound of divalent Yb or closes it.", "Beside the open 4f shell of trivalent Ce, Eu or Yb, the gap in r²SCAN usually opens at the 4f levels, and was 4 to 8 times too narrow in our tests on five oxides.", "r²SCAN can choose the wrong magnetic order, or give one to a crystal that really has none."], "caution": "Some of these results are doubtful; see the notes after them.", "values": {"electron_mass_mₑ": 12, "electron_density_of_states_mass_mₑ": 12, "effective_density_of_conduction_states_at_300_K_per_cm3": 1.1e+21, "distance_to_the_next_conduction_band_of_its_spin_eV": 0.47, "hole_mass_mₑ": 4.5, "hole_density_of_states_mass_mₑ": 5.5, "effective_density_of_valence_states_at_300_K_per_cm3": 3.3e+20, "distance_to_the_next_valence_band_of_its_spin_eV": 0.0}, "structure": {"cell": {"a": 8.385}, "sites": [["Ra", "8c", 0.25, 0.25, 0.25], ["Yb", "4a", 0, 0, 0], ["Ru", "4b", 0.5, 0.5, 0.5], ["O", "24e", 0.2647, 0, 0]], "relaxed_in": "r²SCAN", "starting_structure": "a guess, made by putting other elements into another crystal's structure, with its cell estimated from like compounds, by learned potentials and a fit to DFT's volumes"}, "ground_state": {"method": "r²SCAN", "program": "dft", "energy_above_hull_meV_per_atom": 0, "magnetic_order": "antiferromagnetic", "kind_of_order_is_decided_in_this_method": false}, "notes_on_the_results": {"notes": ["The gap of these bands, 0.42 eV, is well under HSE06's, 2.22, but HSE06 can overstate the gaps of such compounds, so either may be the nearer.", "The real crystal may be a metal, without these band edges.", "The magnetic cell is twice as large as the crystal's primitive cell. That folds the bands, so the next band can be the same one, brought from another wavevector.", "The remaining notes are on the crystal's structure and ground state.", "Two compounds that might be among its lowest competing phases, Ra₃YbRu₂O₉ (structure by analogy, space group P6_3/mmc, with 30 atoms in its primitive cell) and Ra₄YbRu₃O₁₂ (structure by analogy, space group R-3m, with 20 atoms in its primitive cell), went uncalculated, so the energy above the hull may be too low.", "The magnetic order is undecided, since the states that were compared may fill their orbitals differently.", "The ground state leaves out spin–orbit coupling, which is strong on Ru, and can change or remove the moments, and with them the order and any gap."], "on_the_method": {"known_error": "We have no test on magnets or on bands as narrow as its electrons' and holes', whose masses depend strongly on the functional, and whose real carriers often hop as small polarons."}}, "run_times": {"this_property": ["r²SCAN single point with band energies, 6 runs (20 atoms, 140 k-points, spin-polarised): from 2.8 min (bands at 1 k-point) to 5.6 min (bands at 320 k-points) on 16 vCPUs, summing to 23 min.", "BoltzTraP2, band interpolation and Boltzmann transport (20 atoms, 8 bands, 588 irreducible k-points): 7 s on 4 vCPUs (AMD EPYC).", "Together these used 6.3 vCPU-hours."]}}